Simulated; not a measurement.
{"material": "amorphous Hf₀.₈Sn₀.₂O₂ on 4H-SiC", "family": "amorphous insulators on GaN and silicon carbide", "design": {"channel": "4H-SiC", "host": "Hf", "guest": "Sn", "share": 0.2, "nitrogen": 0}, "what": "one periodic stack of amorphous Hf₀.₈Sn₀.₂O₂ and 4H-SiC(0001), with two interfaces", "formula": "Hf24Sn6C120H24O72Si120", "method": "Quenched from the melt with the learned potential PET-MAD, and partly relaxed in r²SCAN with the channel's inner planes held. The barriers use this stack's line-up, HSE06 edges for the channel, and dielectric-dependent PBE0 edges for the vibrating glass. The channel is two mirrored halves, whose backs are capped with hydrogen and face each other across a gap.", "check_against_measurements": {"summary": "Barriers for holes were compared with 18 photoemission values from three groups, mostly of simple oxides on GaN. A change of insulator within one group's values was 0.63 eV off, against 1.03 eV for predicting no change, but among the metal oxides alone it was hardly better than predicting no change. Barriers for electrons failed the same check (1.6 eV off, no better than no change), and oxynitrides, the interface's own dipole and the other properties are unchecked.", "properties": {"barrier for holes": {"bar": "missed, with an error in a change of 0.63 eV, where 0.5 was allowed and predicting no change gives 1.03", "least_change_taken_as_resolved": "0.65 eV"}}, "failed": {"barrier for electrons": "an error in a change of 1.63 eV, against a bar of 0.50 and 1.60 for predicting no change"}}, "known_limit": "Against 12 measured cases on GaN and SiC, ten of this method's conduction edges were within about 0.8 eV, as often high as low. MgO's was about 3 eV too low, and that of an oxide of Al and Ti 1.5 eV too high. So a change in the barrier for electrons between insulators was no better than predicting none.", "caveats": ["By our own rule, a cell is partly crystallised if its cations' strongest Bragg peak is over half a perfect crystal's. Glassy ones have 0.15 to 0.4 of it, and some lie between.", "The hybrid's gaps of these glasses can miss those of real films by about 2 eV either way. Silica's is 9.9 eV against a measured 8.9 (Afanas'ev and Stesmans, 2000), and MgO's barriers on GaN are 2.3 eV for holes and 0.1 for electrons, against a measured 1.2 and 2.8 (Supardan and colleagues, 2019)."], "against_photoemission": "This very pair wasn't compared. In the check's HfO₂ on 4H-SiC, the insulator's conduction edge over the channel's valence edge is 0.23 eV above one group's measured value, and the barrier for holes is 0.57 eV above one group's measured value. This design may miss by another amount.", "quench_ps": 13.8, "partly_crystallised": false, "strongest_bragg_peak_of_the_cations": 0.376, "barriers_ev": {"electrons": 0.331, "holes": 1.783}, "r2scan_gap_at_one_k_point_ev": 1.362, "largest_force_left_ev_angstrom": 0.127, "structure_from_learned_potential": {"lattice_angstrom": [[9.228, 5.328, 0.0], [-9.228, 5.328, 0.0], [0.0, 0.0, 43.04]], "sites_fractional": [["Si", 0.9982, 0.5011, 0.6379], ["Si", 0.1633, 0.8317, 0.6367], ["Si", 0.9997, 0.9998, 0.6364], ["Si", 0.1621, 0.3325, 0.6366], ["Si", 0.334, 0.6662, 0.6376], ["Si", 0.3322, 0.1651, 0.6365], ["Si", 0.4936, 0.4949, 0.6379], ["Si", 0.6656, 0.8347, 0.6374], ["Si", 0.4971, 0.9976, 0.6363], ["Si", 0.6652, 0.3334, 0.6365], ["Si", 0.8314, 0.6672, 0.6371], ["Si", 0.8311, 0.1664, 0.6363], ["C", 0.1658, 0.6657, 0.6229], ["C", 0.331, 0.9977, 0.6222], ["C", 0.1659, 0.1673, 0.6221], ["C", 0.3298, 0.4986, 0.6222], ["C", 0.4993, 0.8328, 0.6222], ["C", 0.4985, 0.3321, 0.6219], ["C", 0.6627, 0.6654, 0.6236], ["C", 0.8323, 0.0001, 0.6221], ["C", 0.6641, 0.1649, 0.6221], ["C", 0.8327, 0.5007, 0.6224], ["C", 0.9985, 0.833, 0.6218], ["C", 0.9967, 0.3341, 0.6225], ["Si", 0.1664, 0.6663, 0.5787], ["Si", 0.3329, 0.9996, 0.5783], ["Si", 0.1667, 0.167, 0.5783], ["Si", 0.3327, 0.4997, 0.5785], ["Si", 0.4999, 0.8331, 0.5784], ["Si", 0.4997, 0.3333, 0.5784], ["Si", 0.6657, 0.6663, 0.579], ["Si", 0.8329, 0.9999, 0.5783], ["Si", 0.6661, 0.1662, 0.5782], ["Si", 0.8335, 0.5002, 0.5785], ["Si", 0.9998, 0.8332, 0.5782], ["Si", 0.9995, 0.3338, 0.5784], ["C", 0.1667, 0.5, 0.5637], ["C", 0.3333, 0.8333, 0.5637], ["C", 0.1667, 1.0, 0.5637], ["C", 0.3333, 0.3333, 0.5637], ["C", 0.5, 0.6667, 0.5637], ["C", 0.5, 0.1667, 0.5637], ["C", 0.6667, 0.5, 0.5637], ["C", 0.8333, 0.8333, 0.5637], ["C", 0.6667, 1.0, 0.5637], ["C", 0.8333, 0.3333, 0.5637], ["C", 0.0, 0.6667, 0.5637], ["C", 0.0, 0.1667, 0.5637], ["Si", 0.1667, 0.5, 0.5197], ["Si", 0.3333, 0.8333, 0.5197], ["Si", 0.1667, 1.0, 0.5197], ["Si", 0.3333, 0.3333, 0.5197], ["Si", 0.5, 0.6667, 0.5197], ["Si", 0.5, 0.1667, 0.5197], ["Si", 0.6667, 0.5, 0.5197], ["Si", 0.8333, 0.8333, 0.5197], ["Si", 0.6667, 1.0, 0.5197], ["Si", 0.8333, 0.3333, 0.5197], ["Si", 0.0, 0.6667, 0.5197], ["Si", 0.0, 0.1667, 0.5197], ["C", 0.1667, 0.6667, 0.5051], ["C", 0.3333, 0.0, 0.5051], ["C", 0.1667, 0.1667, 0.5051], ["C", 0.3333, 0.5, 0.5051], ["C", 0.5, 0.8333, 0.5051], ["C", 0.5, 0.3333, 0.5051], ["C", 0.6667, 0.6667, 0.5051], ["C", 0.8333, 0.0, 0.5051], ["C", 0.6667, 0.1667, 0.5051], ["C", 0.8333, 0.5, 0.5051], ["C", 0.0, 0.8333, 0.5051], ["C", 0.0, 0.3333, 0.5051], ["Si", 0.1667, 0.6667, 0.4612], ["Si", 0.3333, 0.0, 0.4612], ["Si", 0.1667, 0.1667, 0.4612], ["Si", 0.3333, 0.5, 0.4612], ["Si", 0.5, 0.8333, 0.4612], ["Si", 0.5, 0.3333, 0.4612], ["Si", 0.6667, 0.6667, 0.4612], ["Si", 0.8333, 0.0, 0.4612], ["Si", 0.6667, 0.1667, 0.4612], ["Si", 0.8333, 0.5, 0.4612], ["Si", 0.0, 0.8333, 0.4612], ["Si", 0.0, 0.3333, 0.4612], ["C", 1.0, 0.5, 0.4467], ["C", 0.1667, 0.8333, 0.4467], ["C", 0.0, 0.0, 0.4467], ["C", 0.1667, 0.3333, 0.4467], ["C", 0.3333, 0.6667, 0.4467], ["C", 0.3333, 0.1667, 0.4467], ["C", 0.5, 0.5, 0.4467], ["C", 0.6667, 0.8333, 0.4467], ["C", 0.5, 1.0, 0.4467], ["C", 0.6667, 0.3333, 0.4467], ["C", 0.8333, 0.6667, 0.4467], ["C", 0.8333, 0.1667, 0.4467], ["Si", 1.0, 0.5, 0.4027], ["Si", 0.1667, 0.8333, 0.4027], ["Si", 0.0, 0.0, 0.4027], ["Si", 0.1667, 0.3333, 0.4027], ["Si", 0.3333, 0.6667, 0.4027], ["Si", 0.3333, 0.1667, 0.4027], ["Si", 0.5, 0.5, 0.4027], ["Si", 0.6667, 0.8333, 0.4027], ["Si", 0.5, 1.0, 0.4027], ["Si", 0.6667, 0.3333, 0.4027], ["Si", 0.8333, 0.6667, 0.4027], ["Si", 0.8333, 0.1667, 0.4027], ["C", 0.1667, 0.6667, 0.3881], ["C", 0.3333, 0.0, 0.3881], ["C", 0.1667, 0.1667, 0.3881], ["C", 0.3333, 0.5, 0.3881], ["C", 0.5, 0.8333, 0.3881], ["C", 0.5, 0.3333, 0.3881], ["C", 0.6667, 0.6667, 0.3881], ["C", 0.8333, 0.0, 0.3881], ["C", 0.6667, 0.1667, 0.3881], ["C", 0.8333, 0.5, 0.3881], ["C", 0.0, 0.8333, 0.3881], ["C", 0.0, 0.3333, 0.3881], ["H", 0.1667, 0.6667, 0.3632], ["H", 0.3333, 0.0, 0.3632], ["H", 0.1667, 0.1667, 0.3632], ["H", 0.3333, 0.5, 0.3632], ["H", 0.5, 0.8333, 0.3632], ["H", 0.5, 0.3333, 0.3632], ["H", 0.6667, 0.6667, 0.3632], ["H", 0.8333, 0.0, 0.3632], ["H", 0.6667, 0.1667, 0.3632], ["H", 0.8333, 0.5, 0.3632], ["H", 0.0, 0.8333, 0.3632], ["H", 0.0, 0.3333, 0.3632], ["Si", 0.0035, 0.5075, 0.9988], ["Si", 0.1675, 0.8361, 0.0009], ["Si", 0.0018, 0.0047, 0.0002], ["Si", 0.1696, 0.3372, 0.9999], ["Si", 0.3327, 0.6694, 0.9986], ["Si", 0.3362, 0.1666, 0.9999], ["Si", 0.499, 0.4976, 0.998], ["Si", 0.6688, 0.8338, 0.9988], ["Si", 0.503, 0.0027, 0.0003], ["Si", 0.6698, 0.3376, 0.0014], ["Si", 0.8335, 0.6696, 0.9994], ["Si", 0.8383, 0.1732, 0.9992], ["C", 0.1678, 0.6699, 0.0151], ["C", 0.3351, 0.0006, 0.0154], ["C", 0.1698, 0.1694, 0.0149], ["C", 0.3357, 0.5037, 0.014], ["C", 0.5017, 0.8346, 0.0138], ["C", 0.5009, 0.3336, 0.0149], ["C", 0.6658, 0.6658, 0.0142], ["C", 0.8344, 0.0034, 0.0144], ["C", 0.6697, 0.1697, 0.0149], ["C", 0.8362, 0.5044, 0.0148], ["C", 0.0001, 0.8363, 0.0148], ["C", 0.0033, 0.3398, 0.0145], ["Si", 0.1668, 0.6668, 0.0583], ["Si", 0.3336, 0.0001, 0.0586], ["Si", 0.1673, 0.1672, 0.0583], ["Si", 0.3341, 0.5009, 0.0577], ["Si", 0.5002, 0.8331, 0.0578], ["Si", 0.4998, 0.3335, 0.0583], ["Si", 0.6661, 0.6661, 0.0578], ["Si", 0.8334, 0.0006, 0.058], ["Si", 0.6673, 0.167, 0.0584], ["Si", 0.8341, 0.501, 0.0583], ["Si", 0.9997, 0.8338, 0.0583], ["Si", 0.0006, 0.3348, 0.058], ["C", 0.1667, 0.5, 0.073], ["C", 0.3333, 0.8333, 0.073], ["C", 0.1667, 1.0, 0.073], ["C", 0.3333, 0.3333, 0.073], ["C", 0.5, 0.6667, 0.073], ["C", 0.5, 0.1667, 0.073], ["C", 0.6667, 0.5, 0.073], ["C", 0.8333, 0.8333, 0.073], ["C", 0.6667, 1.0, 0.073], ["C", 0.8333, 0.3333, 0.073], ["C", 0.0, 0.6667, 0.073], ["C", 0.0, 0.1667, 0.073], ["Si", 0.1667, 0.5, 0.117], ["Si", 0.3333, 0.8333, 0.117], ["Si", 0.1667, 1.0, 0.117], ["Si", 0.3333, 0.3333, 0.117], ["Si", 0.5, 0.6667, 0.117], ["Si", 0.5, 0.1667, 0.117], ["Si", 0.6667, 0.5, 0.117], ["Si", 0.8333, 0.8333, 0.117], ["Si", 0.6667, 1.0, 0.117], ["Si", 0.8333, 0.3333, 0.117], ["Si", 0.0, 0.6667, 0.117], ["Si", 0.0, 0.1667, 0.117], ["C", 0.1667, 0.6667, 0.1317], ["C", 0.3333, 0.0, 0.1317], ["C", 0.1667, 0.1667, 0.1317], ["C", 0.3333, 0.5, 0.1317], ["C", 0.5, 0.8333, 0.1317], ["C", 0.5, 0.3333, 0.1317], ["C", 0.6667, 0.6667, 0.1317], ["C", 0.8333, 0.0, 0.1317], ["C", 0.6667, 0.1667, 0.1317], ["C", 0.8333, 0.5, 0.1317], ["C", 0.0, 0.8333, 0.1317], ["C", 0.0, 0.3333, 0.1317], ["Si", 0.1667, 0.6667, 0.1755], ["Si", 0.3333, 0.0, 0.1755], ["Si", 0.1667, 0.1667, 0.1755], ["Si", 0.3333, 0.5, 0.1755], ["Si", 0.5, 0.8333, 0.1755], ["Si", 0.5, 0.3333, 0.1755], ["Si", 0.6667, 0.6667, 0.1755], ["Si", 0.8333, 0.0, 0.1755], ["Si", 0.6667, 0.1667, 0.1755], ["Si", 0.8333, 0.5, 0.1755], ["Si", 0.0, 0.8333, 0.1755], ["Si", 0.0, 0.3333, 0.1755], ["C", 1.0, 0.5, 0.19], ["C", 0.1667, 0.8333, 0.19], ["C", 0.0, 0.0, 0.19], ["C", 0.1667, 0.3333, 0.19], ["C", 0.3333, 0.6667, 0.19], ["C", 0.3333, 0.1667, 0.19], ["C", 0.5, 0.5, 0.19], ["C", 0.6667, 0.8333, 0.19], ["C", 0.5, 1.0, 0.19], ["C", 0.6667, 0.3333, 0.19], ["C", 0.8333, 0.6667, 0.19], ["C", 0.8333, 0.1667, 0.19], ["Si", 1.0, 0.5, 0.234], ["Si", 0.1667, 0.8333, 0.234], ["Si", 0.0, 0.0, 0.234], ["Si", 0.1667, 0.3333, 0.234], ["Si", 0.3333, 0.6667, 0.234], ["Si", 0.3333, 0.1667, 0.234], ["Si", 0.5, 0.5, 0.234], ["Si", 0.6667, 0.8333, 0.234], ["Si", 0.5, 1.0, 0.234], ["Si", 0.6667, 0.3333, 0.234], ["Si", 0.8333, 0.6667, 0.234], ["Si", 0.8333, 0.1667, 0.234], ["C", 0.1667, 0.6667, 0.2487], ["C", 0.3333, 0.0, 0.2487], ["C", 0.1667, 0.1667, 0.2487], ["C", 0.3333, 0.5, 0.2487], ["C", 0.5, 0.8333, 0.2487], ["C", 0.5, 0.3333, 0.2487], ["C", 0.6667, 0.6667, 0.2487], ["C", 0.8333, 0.0, 0.2487], ["C", 0.6667, 0.1667, 0.2487], ["C", 0.8333, 0.5, 0.2487], ["C", 0.0, 0.8333, 0.2487], ["C", 0.0, 0.3333, 0.2487], ["H", 0.1667, 0.6667, 0.2735], ["H", 0.3333, 0.0, 0.2735], ["H", 0.1667, 0.1667, 0.2735], ["H", 0.3333, 0.5, 0.2735], ["H", 0.5, 0.8333, 0.2735], ["H", 0.5, 0.3333, 0.2735], ["H", 0.6667, 0.6667, 0.2735], ["H", 0.8333, 0.0, 0.2735], ["H", 0.6667, 0.1667, 0.2735], ["H", 0.8333, 0.5, 0.2735], ["H", 0.0, 0.8333, 0.2735], ["H", 0.0, 0.3333, 0.2735], ["O", 0.7243, 0.5947, 0.9082], ["O", 0.4937, 0.4799, 0.9611], ["O", 0.9883, 0.8678, 0.912], ["O", 0.6491, 0.411, 0.7826], ["Sn", 0.4883, 0.8012, 0.7069], ["O", 0.1778, 0.1813, 0.9146], ["O", 0.6791, 0.828, 0.9618], ["Hf", 0.9636, 0.2533, 0.8304], ["O", 0.1754, 0.315, 0.8419], ["O", 0.2897, 0.9931, 0.7676], ["Sn", 0.5681, 0.1702, 0.9337], ["O", 0.4953, 0.9959, 0.6753], ["O", 0.3439, 0.7471, 0.7889], ["O", 0.1508, 0.3295, 0.6748], ["O", 0.0311, 0.8926, 0.7962], ["O", 0.2315, 0.424, 0.7293], ["O", 0.4758, 0.2504, 0.9055], ["Hf", 0.3191, 0.3294, 0.7046], ["O", 0.0788, 0.371, 0.9037], ["O", 0.3054, 0.6953, 0.8926], ["O", 0.9017, 0.3092, 0.7905], ["Hf", 0.4764, 0.1986, 0.7686], ["O", 0.7833, 0.4818, 0.8533], ["O", 0.8404, 0.0294, 0.9133], ["O", 0.7449, 0.3238, 0.908], ["O", 0.3899, 0.5771, 0.842], ["O", 0.6693, 0.3306, 0.6741], ["O", 0.2786, 0.9172, 0.9089], ["O", 0.9554, 0.1846, 0.7299], ["O", 0.4756, 0.3703, 0.7365], ["Hf", 0.8695, 0.899, 0.817], ["O", 0.8917, 0.0431, 0.8492], ["O", 0.0915, 0.8356, 0.7318], ["O", 0.5201, 0.4045, 0.8504], ["O", 0.1571, 0.8302, 0.675], ["Hf", 0.6051, 0.5605, 0.7528], ["O", 0.0528, 0.5627, 0.7384], ["O", 0.4866, 0.1391, 0.7244], ["O", 0.8412, 0.6719, 0.6746], ["Sn", 0.6626, 0.1761, 0.7006], ["Hf", 0.1984, 0.7704, 0.768], ["O", 0.0012, 0.6204, 0.7953], ["Hf", 0.6252, 0.2739, 0.8658], ["O", 0.1652, 0.8404, 0.9629], ["O", 0.5693, 0.0489, 0.8964], ["O", 0.6979, 0.9206, 0.7919], ["O", 0.6696, 0.8515, 0.6759], ["O", 0.0503, 0.4726, 0.8451], ["Hf", 0.3703, 0.3896, 0.8206], ["O", 0.1991, 0.7989, 0.8431], ["O", 0.2129, 0.1267, 0.7255], ["O", 0.0065, 0.532, 0.9609], ["Hf", 0.8427, 0.5165, 0.9292], ["O", 0.7723, 0.199, 0.8527], ["O", 0.0159, 0.6176, 0.9019], ["O", 0.0064, 0.0112, 0.9624], ["O", 0.3054, 0.2248, 0.7898], ["Hf", 0.8488, 0.4527, 0.7689], ["O", 0.8504, 0.1901, 0.9619], ["Sn", 0.0097, 0.2044, 0.9325], ["O", 0.8291, 0.1679, 0.6751], ["O", 0.4699, 0.4723, 0.6749], ["Hf", 0.7937, 0.811, 0.9262], ["O", 0.8099, 0.5906, 0.7389], ["O", 0.623, 0.1422, 0.7779], ["O", 0.1697, 0.336, 0.9626], ["Hf", 0.3768, 0.9194, 0.8663], ["Hf", 0.1054, 0.0518, 0.7667], ["O", 0.6804, 0.3445, 0.9634], ["Hf", 0.1976, 0.7093, 0.9294], ["O", 0.326, 0.1566, 0.6744], ["Hf", 0.6912, 0.6149, 0.8618], ["Hf", 0.1704, 0.0039, 0.9309], ["Hf", 0.9996, 0.6399, 0.8431], ["Hf", 0.9708, 0.6614, 0.7062], ["O", 0.0026, 0.5079, 0.6769], ["O", 0.4678, 0.5468, 0.7871], ["O", 0.8998, 0.9322, 0.7439], ["Sn", 0.3838, 0.3856, 0.9196], ["O", 0.8163, 0.3169, 0.7306], ["O", 0.3154, 0.6741, 0.9614], ["O", 0.8344, 0.6694, 0.9616], ["O", 0.8993, 0.7604, 0.8487], ["O", 0.9764, 0.1157, 0.7932], ["Hf", 0.0475, 0.3876, 0.7124], ["Hf", 0.7125, 0.9962, 0.8758], ["O", 0.4549, 0.1094, 0.8454], ["O", 0.3336, 0.8285, 0.7271], ["Hf", 0.2141, 0.4999, 0.8721], ["O", 0.6812, 0.7883, 0.8855], ["O", 0.6688, 0.0039, 0.7244], ["Sn", 0.5049, 0.7444, 0.8106], ["O", 0.3442, 0.6706, 0.6753], ["O", 0.6744, 0.7139, 0.8224], ["O", 0.994, 0.999, 0.674], ["Hf", 0.7848, 0.1061, 0.7671], ["O", 0.3391, 0.1533, 0.9624], ["Hf", 0.8572, 0.9946, 0.7054], ["O", 0.5309, 0.8804, 0.847], ["O", 0.5085, 0.0082, 0.9627], ["O", 0.5667, 0.699, 0.731], ["Hf", 0.2824, 0.9869, 0.7092]]}, "structure_after_r2scan": {"lattice_angstrom": [[9.228, 5.328, 0.0], [-9.228, 5.328, 0.0], [0.0, 0.0, 43.04]], "sites_fractional": [["Si", 0.9985, 0.4995, 0.6372], ["Si", 0.1634, 0.8301, 0.636], ["Si", 1.0, 0.9986, 0.6358], ["Si", 0.1626, 0.331, 0.6361], ["Si", 0.3342, 0.6647, 0.6371], ["Si", 0.3323, 0.1639, 0.636], ["Si", 0.4936, 0.4934, 0.6375], ["Si", 0.6655, 0.8329, 0.6368], ["Si", 0.4967, 0.9962, 0.6359], ["Si", 0.6653, 0.3321, 0.6363], ["Si", 0.8318, 0.6658, 0.6368], ["Si", 0.8314, 0.1649, 0.6359], ["C", 0.1661, 0.6645, 0.6227], ["C", 0.331, 0.9966, 0.622], ["C", 0.1662, 0.1661, 0.6219], ["C", 0.3301, 0.4975, 0.622], ["C", 0.4993, 0.8317, 0.6221], ["C", 0.499, 0.331, 0.6219], ["C", 0.663, 0.6639, 0.6235], ["C", 0.8324, 0.9988, 0.622], ["C", 0.6642, 0.1637, 0.622], ["C", 0.8326, 0.4993, 0.6223], ["C", 0.9985, 0.8318, 0.6216], ["C", 0.997, 0.3326, 0.6223], ["Si", 0.1664, 0.6659, 0.5785], ["Si", 0.3329, 0.9993, 0.5781], ["Si", 0.1668, 0.1668, 0.5782], ["Si", 0.3327, 0.4995, 0.5784], ["Si", 0.4999, 0.8329, 0.5782], ["Si", 0.4998, 0.3331, 0.5783], ["Si", 0.6657, 0.6659, 0.5789], ["Si", 0.8329, 0.9996, 0.5782], ["Si", 0.6661, 0.1659, 0.5782], ["Si", 0.8334, 0.5, 0.5785], ["Si", 0.9997, 0.833, 0.5781], ["Si", 0.9995, 0.3335, 0.5783], ["C", 0.1667, 0.5, 0.5637], ["C", 0.3333, 0.8333, 0.5637], ["C", 0.1667, 1.0, 0.5637], ["C", 0.3333, 0.3333, 0.5637], ["C", 0.5, 0.6667, 0.5637], ["C", 0.5, 0.1667, 0.5637], ["C", 0.6667, 0.5, 0.5637], ["C", 0.8333, 0.8333, 0.5637], ["C", 0.6667, 1.0, 0.5637], ["C", 0.8333, 0.3333, 0.5637], ["C", 0.0, 0.6667, 0.5637], ["C", 0.0, 0.1667, 0.5637], ["Si", 0.1667, 0.5, 0.5197], ["Si", 0.3333, 0.8333, 0.5197], ["Si", 0.1667, 1.0, 0.5197], ["Si", 0.3333, 0.3333, 0.5197], ["Si", 0.5, 0.6667, 0.5197], ["Si", 0.5, 0.1667, 0.5197], ["Si", 0.6667, 0.5, 0.5197], ["Si", 0.8333, 0.8333, 0.5197], ["Si", 0.6667, 1.0, 0.5197], ["Si", 0.8333, 0.3333, 0.5197], ["Si", 0.0, 0.6667, 0.5197], ["Si", 0.0, 0.1667, 0.5197], ["C", 0.1667, 0.6667, 0.5051], ["C", 0.3333, 0.0, 0.5051], ["C", 0.1667, 0.1667, 0.5051], ["C", 0.3333, 0.5, 0.5051], ["C", 0.5, 0.8333, 0.5051], ["C", 0.5, 0.3333, 0.5051], ["C", 0.6667, 0.6667, 0.5051], ["C", 0.8333, 0.0, 0.5051], ["C", 0.6667, 0.1667, 0.5051], ["C", 0.8333, 0.5, 0.5051], ["C", 0.0, 0.8333, 0.5051], ["C", 0.0, 0.3333, 0.5051], ["Si", 0.1667, 0.6667, 0.4612], ["Si", 0.3333, 0.0, 0.4612], ["Si", 0.1667, 0.1667, 0.4612], ["Si", 0.3333, 0.5, 0.4612], ["Si", 0.5, 0.8333, 0.4612], ["Si", 0.5, 0.3333, 0.4612], ["Si", 0.6667, 0.6667, 0.4612], ["Si", 0.8333, 0.0, 0.4612], ["Si", 0.6667, 0.1667, 0.4612], ["Si", 0.8333, 0.5, 0.4612], ["Si", 0.0, 0.8333, 0.4612], ["Si", 0.0, 0.3333, 0.4612], ["C", 1.0, 0.5, 0.4467], ["C", 0.1667, 0.8333, 0.4467], ["C", 0.0, 0.0, 0.4467], ["C", 0.1667, 0.3333, 0.4467], ["C", 0.3333, 0.6667, 0.4467], ["C", 0.3333, 0.1667, 0.4467], ["C", 0.5, 0.5, 0.4467], ["C", 0.6667, 0.8333, 0.4467], ["C", 0.5, 1.0, 0.4467], ["C", 0.6667, 0.3333, 0.4467], ["C", 0.8333, 0.6667, 0.4467], ["C", 0.8333, 0.1667, 0.4467], ["Si", 1.0, 0.5, 0.4027], ["Si", 0.1667, 0.8333, 0.4027], ["Si", 0.0, 0.0, 0.4027], ["Si", 0.1667, 0.3333, 0.4027], ["Si", 0.3333, 0.6667, 0.4027], ["Si", 0.3333, 0.1667, 0.4027], ["Si", 0.5, 0.5, 0.4027], ["Si", 0.6667, 0.8333, 0.4027], ["Si", 0.5, 1.0, 0.4027], ["Si", 0.6667, 0.3333, 0.4027], ["Si", 0.8333, 0.6667, 0.4027], ["Si", 0.8333, 0.1667, 0.4027], ["C", 0.1667, 0.6667, 0.3881], ["C", 0.3333, 0.0, 0.3881], ["C", 0.1667, 0.1667, 0.3881], ["C", 0.3333, 0.5, 0.3881], ["C", 0.5, 0.8333, 0.3881], ["C", 0.5, 0.3333, 0.3881], ["C", 0.6667, 0.6667, 0.3881], ["C", 0.8333, 0.0, 0.3881], ["C", 0.6667, 0.1667, 0.3881], ["C", 0.8333, 0.5, 0.3881], ["C", 0.0, 0.8333, 0.3881], ["C", 0.0, 0.3333, 0.3881], ["H", 0.1667, 0.6667, 0.3632], ["H", 0.3333, 0.0, 0.3632], ["H", 0.1667, 0.1667, 0.3632], ["H", 0.3333, 0.5, 0.3632], ["H", 0.5, 0.8333, 0.3632], ["H", 0.5, 0.3333, 0.3632], ["H", 0.6667, 0.6667, 0.3632], ["H", 0.8333, 0.0, 0.3632], ["H", 0.6667, 0.1667, 0.3632], ["H", 0.8333, 0.5, 0.3632], ["H", 0.0, 0.8333, 0.3632], ["H", 0.0, 0.3333, 0.3632], ["Si", 0.0042, 0.5067, 0.9993], ["Si", 0.1669, 0.8336, 0.0014], ["Si", 0.0017, 0.0039, 0.0002], ["Si", 0.1693, 0.3344, 0.0007], ["Si", 0.3337, 0.6683, 0.9994], ["Si", 0.3333, 0.1638, 0.0027], ["Si", 0.4994, 0.499, 0.9993], ["Si", 0.6681, 0.8335, 0.9988], ["Si", 0.5017, 0.0009, 0.0007], ["Si", 0.6709, 0.3375, 0.0014], ["Si", 0.8345, 0.6691, 0.9998], ["Si", 0.8349, 0.1706, 0.9994], ["C", 0.1683, 0.6686, 0.0152], ["C", 0.3342, 0.9985, 0.0156], ["C", 0.168, 0.1676, 0.0156], ["C", 0.3352, 0.5018, 0.0141], ["C", 0.5019, 0.8339, 0.0139], ["C", 0.5011, 0.3338, 0.0146], ["C", 0.6662, 0.6658, 0.0139], ["C", 0.8342, 0.0028, 0.0138], ["C", 0.6687, 0.1689, 0.0147], ["C", 0.8366, 0.5038, 0.0147], ["C", 0.0003, 0.836, 0.0144], ["C", 0.0021, 0.3369, 0.0136], ["Si", 0.1668, 0.6668, 0.0586], ["Si", 0.3333, 0.9991, 0.0591], ["Si", 0.1664, 0.1665, 0.0589], ["Si", 0.3339, 0.5005, 0.0582], ["Si", 0.5003, 0.8331, 0.058], ["Si", 0.5002, 0.3338, 0.0587], ["Si", 0.6661, 0.6661, 0.058], ["Si", 0.8333, 0.0005, 0.058], ["Si", 0.6672, 0.1668, 0.0586], ["Si", 0.8342, 0.5009, 0.0585], ["Si", 0.9997, 0.8337, 0.0584], ["Si", 0.0002, 0.3341, 0.0581], ["C", 0.1667, 0.5, 0.073], ["C", 0.3333, 0.8333, 0.073], ["C", 0.1667, 1.0, 0.073], ["C", 0.3333, 0.3333, 0.073], ["C", 0.5, 0.6667, 0.073], ["C", 0.5, 0.1667, 0.073], ["C", 0.6667, 0.5, 0.073], ["C", 0.8333, 0.8333, 0.073], ["C", 0.6667, 1.0, 0.073], ["C", 0.8333, 0.3333, 0.073], ["C", 0.0, 0.6667, 0.073], ["C", 0.0, 0.1667, 0.073], ["Si", 0.1667, 0.5, 0.117], ["Si", 0.3333, 0.8333, 0.117], ["Si", 0.1667, 1.0, 0.117], ["Si", 0.3333, 0.3333, 0.117], ["Si", 0.5, 0.6667, 0.117], ["Si", 0.5, 0.1667, 0.117], ["Si", 0.6667, 0.5, 0.117], ["Si", 0.8333, 0.8333, 0.117], ["Si", 0.6667, 1.0, 0.117], ["Si", 0.8333, 0.3333, 0.117], ["Si", 0.0, 0.6667, 0.117], ["Si", 0.0, 0.1667, 0.117], ["C", 0.1667, 0.6667, 0.1317], ["C", 0.3333, 0.0, 0.1317], ["C", 0.1667, 0.1667, 0.1317], ["C", 0.3333, 0.5, 0.1317], ["C", 0.5, 0.8333, 0.1317], ["C", 0.5, 0.3333, 0.1317], ["C", 0.6667, 0.6667, 0.1317], ["C", 0.8333, 0.0, 0.1317], ["C", 0.6667, 0.1667, 0.1317], ["C", 0.8333, 0.5, 0.1317], ["C", 0.0, 0.8333, 0.1317], ["C", 0.0, 0.3333, 0.1317], ["Si", 0.1667, 0.6667, 0.1755], ["Si", 0.3333, 0.0, 0.1755], ["Si", 0.1667, 0.1667, 0.1755], ["Si", 0.3333, 0.5, 0.1755], ["Si", 0.5, 0.8333, 0.1755], ["Si", 0.5, 0.3333, 0.1755], ["Si", 0.6667, 0.6667, 0.1755], ["Si", 0.8333, 0.0, 0.1755], ["Si", 0.6667, 0.1667, 0.1755], ["Si", 0.8333, 0.5, 0.1755], ["Si", 0.0, 0.8333, 0.1755], ["Si", 0.0, 0.3333, 0.1755], ["C", 1.0, 0.5, 0.19], ["C", 0.1667, 0.8333, 0.19], ["C", 0.0, 0.0, 0.19], ["C", 0.1667, 0.3333, 0.19], ["C", 0.3333, 0.6667, 0.19], ["C", 0.3333, 0.1667, 0.19], ["C", 0.5, 0.5, 0.19], ["C", 0.6667, 0.8333, 0.19], ["C", 0.5, 1.0, 0.19], ["C", 0.6667, 0.3333, 0.19], ["C", 0.8333, 0.6667, 0.19], ["C", 0.8333, 0.1667, 0.19], ["Si", 1.0, 0.5, 0.234], ["Si", 0.1667, 0.8333, 0.234], ["Si", 0.0, 0.0, 0.234], ["Si", 0.1667, 0.3333, 0.234], ["Si", 0.3333, 0.6667, 0.234], ["Si", 0.3333, 0.1667, 0.234], ["Si", 0.5, 0.5, 0.234], ["Si", 0.6667, 0.8333, 0.234], ["Si", 0.5, 1.0, 0.234], ["Si", 0.6667, 0.3333, 0.234], ["Si", 0.8333, 0.6667, 0.234], ["Si", 0.8333, 0.1667, 0.234], ["C", 0.1667, 0.6667, 0.2487], ["C", 0.3333, 0.0, 0.2487], ["C", 0.1667, 0.1667, 0.2487], ["C", 0.3333, 0.5, 0.2487], ["C", 0.5, 0.8333, 0.2487], ["C", 0.5, 0.3333, 0.2487], ["C", 0.6667, 0.6667, 0.2487], ["C", 0.8333, 0.0, 0.2487], ["C", 0.6667, 0.1667, 0.2487], ["C", 0.8333, 0.5, 0.2487], ["C", 0.0, 0.8333, 0.2487], ["C", 0.0, 0.3333, 0.2487], ["H", 0.1667, 0.6667, 0.2735], ["H", 0.3333, 0.0, 0.2735], ["H", 0.1667, 0.1667, 0.2735], ["H", 0.3333, 0.5, 0.2735], ["H", 0.5, 0.8333, 0.2735], ["H", 0.5, 0.3333, 0.2735], ["H", 0.6667, 0.6667, 0.2735], ["H", 0.8333, 0.0, 0.2735], ["H", 0.6667, 0.1667, 0.2735], ["H", 0.8333, 0.5, 0.2735], ["H", 0.0, 0.8333, 0.2735], ["H", 0.0, 0.3333, 0.2735], ["O", 0.7253, 0.5882, 0.9089], ["O", 0.4971, 0.4888, 0.9604], ["O", 0.9882, 0.8629, 0.9109], ["O", 0.6533, 0.4039, 0.7816], ["Sn", 0.4905, 0.7952, 0.7061], ["O", 0.2061, 0.1835, 0.9139], ["O", 0.6788, 0.8286, 0.9614], ["Hf", 0.964, 0.2452, 0.8287], ["O", 0.1755, 0.3137, 0.8411], ["O", 0.2926, 0.9868, 0.7681], ["Sn", 0.642, 0.1657, 0.9365], ["O", 0.4933, 0.9936, 0.6751], ["O", 0.3449, 0.7372, 0.7884], ["O", 0.1509, 0.3251, 0.6744], ["O", 0.0309, 0.8818, 0.7954], ["O", 0.23, 0.4176, 0.729], ["O", 0.5115, 0.2489, 0.911], ["Hf", 0.3204, 0.3257, 0.704], ["O", 0.101, 0.3683, 0.9037], ["O", 0.3143, 0.688, 0.8936], ["O", 0.8993, 0.3008, 0.7896], ["Hf", 0.4772, 0.1914, 0.7681], ["O", 0.7861, 0.4766, 0.8537], ["O", 0.8521, 0.0311, 0.9127], ["O", 0.7789, 0.3251, 0.908], ["O", 0.3896, 0.5716, 0.8421], ["O", 0.6693, 0.3275, 0.674], ["O", 0.2795, 0.9058, 0.9089], ["O", 0.9548, 0.1782, 0.7294], ["O", 0.4769, 0.3671, 0.7359], ["Hf", 0.8708, 0.8912, 0.8157], ["O", 0.8963, 0.0365, 0.8481], ["O", 0.097, 0.8334, 0.7315], ["O", 0.5196, 0.3989, 0.8528], ["O", 0.158, 0.8272, 0.6745], ["Hf", 0.6087, 0.5546, 0.7523], ["O", 0.054, 0.5581, 0.7373], ["O", 0.4889, 0.1355, 0.7239], ["O", 0.8434, 0.6707, 0.6744], ["Sn", 0.6632, 0.1722, 0.6997], ["Hf", 0.2033, 0.7653, 0.7664], ["O", 0.0057, 0.6157, 0.7942], ["Hf", 0.6356, 0.2683, 0.8677], ["O", 0.1658, 0.8352, 0.9629], ["O", 0.585, 0.0426, 0.8977], ["O", 0.6989, 0.9095, 0.7909], ["O", 0.6692, 0.8482, 0.6755], ["O", 0.0417, 0.4635, 0.8443], ["Hf", 0.373, 0.3818, 0.8213], ["O", 0.2052, 0.7856, 0.8442], ["O", 0.2186, 0.1228, 0.7256], ["O", 0.0102, 0.5291, 0.961], ["Hf", 0.8518, 0.5188, 0.9295], ["O", 0.7741, 0.1908, 0.8522], ["O", 0.0239, 0.615, 0.9026], ["O", 0.0089, 0.0124, 0.9615], ["O", 0.3093, 0.2194, 0.7906], ["Hf", 0.8528, 0.4488, 0.7674], ["O", 0.8364, 0.1828, 0.9604], ["Sn", 0.0212, 0.2004, 0.9322], ["O", 0.8299, 0.1651, 0.6749], ["O", 0.4694, 0.4701, 0.6747], ["Hf", 0.7928, 0.8043, 0.9272], ["O", 0.8125, 0.586, 0.7381], ["O", 0.6181, 0.1281, 0.7778], ["O", 0.1743, 0.3268, 0.9628], ["Hf", 0.3821, 0.9098, 0.8674], ["Hf", 0.1074, 0.0424, 0.766], ["O", 0.6833, 0.3445, 0.963], ["Hf", 0.2053, 0.7002, 0.9299], ["O", 0.3265, 0.1548, 0.674], ["Hf", 0.6949, 0.6088, 0.8623], ["Hf", 0.1666, 0.9824, 0.9307], ["Hf", 0.0008, 0.6368, 0.8408], ["Hf", 0.9747, 0.6596, 0.7051], ["O", 0.0025, 0.5043, 0.6763], ["O", 0.4726, 0.5386, 0.7879], ["O", 0.9031, 0.9255, 0.7427], ["Sn", 0.397, 0.316, 0.9346], ["O", 0.8149, 0.3093, 0.7303], ["O", 0.3214, 0.6688, 0.9621], ["O", 0.8377, 0.6702, 0.9616], ["O", 0.9014, 0.7546, 0.8484], ["O", 0.9769, 0.107, 0.7922], ["Hf", 0.0475, 0.3804, 0.7113], ["Hf", 0.7194, 0.9868, 0.8744], ["O", 0.4596, 0.1046, 0.8492], ["O", 0.3374, 0.8244, 0.7265], ["Hf", 0.2099, 0.4996, 0.8694], ["O", 0.6839, 0.7822, 0.8867], ["O", 0.6684, 0.998, 0.7237], ["Sn", 0.5064, 0.7362, 0.8099], ["O", 0.345, 0.6676, 0.6749], ["O", 0.6754, 0.7088, 0.8237], ["O", 0.9956, 0.9981, 0.6736], ["Hf", 0.7817, 0.0978, 0.7663], ["O", 0.3286, 0.1499, 0.9644], ["Hf", 0.8577, 0.9892, 0.7047], ["O", 0.5361, 0.8751, 0.8468], ["O", 0.5046, 0.008, 0.9628], ["O", 0.5637, 0.6888, 0.7306], ["Hf", 0.2865, 0.984, 0.7078]]}, "definitions": "The barrier for holes is the channel's valence edge less the insulator's, and that for electrons is the insulator's conduction edge less the channel's. By our own rule, the glass's valence edge passes over one filled level for every 20 anions, which in oxides usually puts it 0.2 to 0.7 eV under the highest, and with nitrogen can put it further. Its conduction edge passes over up to as many empty levels that are spread over fewer than ten atoms.", "run_times": ["r²SCAN and HSE06 on the channel's crystal (8 atoms): 8 s on 16 vCPUs (Intel Xeon).", "melt, quench and vibrations of the glass with PET-MAD, 6 runs (105 atoms): 1,996 to 2,386 s each on 4 vCPUs (AMD EPYC).", "r²SCAN relaxation of the glass in the DFT code, 6 runs (105 atoms): 234 to 1,373 s each on 16 vCPUs (Intel Xeon).", "levels of the glass in the DFT code, once with HSE06 and twice with dielectric-dependent PBE0, 6 runs (105 atoms): 673 to 1,485 s each on 16 vCPUs (Intel Xeon).", "melt and quench of the insulator on the channel with PET-MAD, 10 runs (270 atoms): 1,132 to 1,553 s each on 16 vCPUs (AMD EPYC, Intel Xeon).", "r²SCAN relaxation of the stack in the DFT code, 10 runs (366 atoms): 255 to 755 s each on 16 vCPUs (Intel Xeon)."]}